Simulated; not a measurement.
{"formula": "Lu3(SeO3)4F", "space_group": "P6_3", "property": "spin–orbit splittings at the band edges", "method": {"name": "r²SCAN with spin–orbit coupling", "program": "dft", "known_error": "In our tests on 11 semiconductors with no atom heavier than tellurium, r²SCAN's split-off energies were typically 5% under the measured ones (in Carrier and Wei, arXiv:cond-mat/0403409), while its gaps are usually too narrow, and its spin splittings have had only one test against measurement (Sakano et al., arXiv:1205.3005)."}, "notes": ["The bands, and so the gap, were made self-consistent with spin–orbit coupling, with no atom moved.", "r²SCAN puts lutetium's filled 4f level too high, so it may form the valence top here or mix into it, where a real crystal's doesn't.", "Coordinates of k are in the reciprocal axes of the conventional cell.", "The remaining notes are on the crystal's structure and ground state.", "The gap in r²SCAN is typically 20 to 30% too narrow, by our tests."], "structure": {"cell": {"a": 9.918, "c": 7.051}, "sites": [["Lu", "6c", 0.0694, 0.5262, 0], ["Se", "2b", "1/3", "2/3", 0.5943], ["Se", "6c", 0.1374, 0.2999, 0.2798], ["O", "6c", 0.0812, 0.7231, 0.4442], ["O", "6c", 0.0915, 0.4466, 0.2949], ["O", "6c", 0.1236, 0.7646, 0.0712], ["O", "6c", 0.1585, 0.5428, 0.7015], ["F", "2b", "1/3", "2/3", 0.0308]], "relaxed_in": "r²SCAN", "starting_structure": "a measured one from the Crystallography Open Database"}, "values": {"r²SCAN_gap_without_the_coupling_eV": 5.19, "r²SCAN_gap_with_the_coupling_eV": 5.13, "valence_top_at": "near k = (0, 0, 0.04)", "conduction_bottom_at": "near k = (0.04, 0, 0)", "valence_spin_splitting_meV": 0, "valence_spin_splitting_coefficient_α_eV_Å": 0.08, "conduction_spin_splitting_meV": 6, "conduction_spin_splitting_coefficient_α_eV_Å": 0.1}, "ground_state": {"method": "r²SCAN", "program": "dft", "energy_above_hull_meV_per_atom": 0, "magnetic_order": "none"}, "notes_on_the_results": {"notes": ["Without the coupling, neither edge is a threefold level that lies clear of the other bands, so no split-off energy is given.", "Spins at the valence edge: the band's two branches lie within 1 meV of each other. Near Γ they part by 2αk, with a linear coefficient α of 0.08 eV Å along [0 0 1] and next to nothing across it. The spins keep mostly to one axis, along [0 0 1]. Their component along it makes up 100% of their squared length, with each direction of k weighted by its splitting squared. Rashba's pattern makes up 0% of the spins' squared length, with the same weights.", "Spins at the conduction edge: the band's two branches lie 6.3 meV apart. The edge lies 0.031 Å⁻¹ from Γ, where time reversal makes them meet, and under 1 meV lower than the band there. Near Γ they part by 2αk, with a linear coefficient α of 0.10 eV Å across [0 0 1] and under 0.05 along it. The spins circle round the point at right angles to k, in Rashba's pattern. Their component along any one axis makes up at most 47% of their squared length, with each direction of k weighted by its splitting squared. Rashba's pattern makes up 85% of the spins' squared length, with the same weights."]}, "run_times": {"this_property": ["r²SCAN+SOC single point with band energies (40 atoms, 36 k-points, with a search for the band edges over many further k-points): 4.7 min on 16 vCPUs (Intel Xeon)."]}}